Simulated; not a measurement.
{"what": "Modifying a surface, as before an etch: added N, on bare Au(100)", "coverage": "4 N atoms in the cell, which is 3.0 per nm², or 1/4 for each (1×1) cell of the unreconstructed face", "series": "The coverage changes, through 1, 4, 8, 12, 16 and 24 in the cell.", "method": "Plane-wave PAW DFT in our DFT code, with a smooth cutoff centred on 570 eV, a Γ-centred 3×3 mesh, a dipole correction, and Gaussian smearing of 0.2 eV, extrapolated to zero. Slabs and gases were relaxed in r²SCAN+rVV10. RPBE and rev-vdW-DF2 are single points on the r²SCAN+rVV10 structures and lattice, and of those only rev-vdW-DF2 has dispersion. The cell keeps the untreated lattice, so a modified layer can be strained. Energies have no zero-point, thermal or spin–orbit terms, and none is a barrier. Each slab's energy had a search for lower electronic states, spin-polarised ones included. Each gas is the lowest of a few shapes, in each functional's own lowest spin, which needn't be the measured ground state.", "starting_surface": "Au₈₀, over 134.5 Å². The slab was cut from the bulk crystal, with 5 atomic layers. The lowest 2 are held at the bulk's places. It lacks any reconstruction that needs a larger cell or another number of atoms, which the real clean face can have.", "search": "Basin hopping with short anneals, on the learned potentials PET-MAD-XS and PET-MAD-S (1.6), which have no spin, tried 6,916 structures, with the added atoms on the surface, in its bonds and beneath it. From the lowest, 200 more were tried on another learned potential. In at least one round the lowest there didn't count, as part of its layer had come off or stood too high. The lowest structures on like materials, at a lower coverage (repeated at other sites) and with other added elements were also tried here, first on a learned potential. The surface's own atoms could move, but none was added or lost. A structure didn't count if a molecule had come off, if two like added atoms had bonded, if one lay among the held atoms, or if it stood over 6 Å above the starting top. DFT calculated 20 of them and relaxed 5, with PET-MAD-S choosing the optimiser's steps. DFT ranked them without spin, apart from the few that had a search for lower states. The lowest in this cell needn't be the real surface's form, nor one that it can reach.", "known_errors": "This kind's check against measurements passed for structures, and missed for energies and levels. In r²SCAN+rVV10, 25 bond lengths of adatoms on metals, Si and Ge were off by a mean 1.3% (0.03 Å), and the commonest site was right in all 30 layers, though for I on Ni(100) the lowest structure was a rebuilt one, and not the measured overlayer. It overbound H, O, Cl and I on metals by a mean 12% of the bond to the free atom (0.41 eV in 14 cases, against a mark of 8%), and by 28% in the four with a halogen. On those 14, rev-vdW-DF2 erred by 12% and RPBE by 5%. They take the lowest calculated coverage, which can be below the measured one. In r²SCAN+rVV10, eight changes of a work function, ionisation energy or electron affinity were off by a mean 38% (0.51 eV, against a mark of 25%), and 11 of 12 measured signs were right. The largest error was 87% (2.6 eV), for O on diamond, where the search found a rebuilt layer that the real surface needn't have. Against nine measured enthalpies of reactions among main-group gases, the bare electronic energies were off by a mean 2% (0.16 eV) in r²SCAN+rVV10, 8% in RPBE, 5% in rev-vdW-DF2 and 2% in HSE06. Against four of tungsten's fluorides, which also lack spin–orbit coupling, r²SCAN+rVV10 overbound by a mean 7% (0.9 eV). Removal energies haven't been checked against measurements, and aren't etch rates. They can jump by several eV between coverages, with how well the hole heals. Of about 1,600 whose remaining atoms another calculation also reached, a fifth were over 10% lower with the rest in its lowest known form. RPBE's removal energies can be far below the others'. In one test each on Si, TiN and HfO₂, relaxing the slabs in RPBE at its own volume raised them by 1, 5 and 19% (up to 0.65 eV), which closed under a fifth of that difference. A second search, twice as hard and from another seed, ended over 0.05 eV a cell above or below the first in 3 of 78 plain overlayers, and in 33 of 76 rebuilt layers. Those 33 differed by a median 3% of the mean reaction energy (0.04 eV), and four by over 10%. On the same structures and one k-point, VASP differed from our DFT code by a mean 0.7% in both 173 reaction energies (0.01 eV) and 100 removal energies (0.03 eV). Lower structures can still have been missed. A rebuilt layer's shift of levels depends on the structure that its search ended in, which all the methods share. In 76 such layers a second search moved it by a mean 22% (0.24 eV) in r²SCAN+rVV10, and by up to 2 eV, with a change of sign. It moved 78 plain overlayers' shifts by a mean 4%, and seven of those by 0.05 to 0.5 eV.", "doubts": ["Some of these results are doubtful; see the notes after them."], "lowest_structure_in_r²SCAN+rVV10": "Back bonds broken in the cell: 8. Added atoms that lie beneath a neighbour: 0.", "reaction_energies_eV (negative is downhill)": [{"reaction": "1/2 N₂(g) → N(surface)", "mean_from_the_starting_surface": {"r²SCAN+rVV10": 2.15, "RPBE": 2.52, "rev-vdW-DF2": 2.13}, "methods_on_its_sign": "they agree", "mean_from_1_to_4_in_the_cell": {"r²SCAN+rVV10": 1.94, "RPBE": 2.33, "rev-vdW-DF2": 1.93}}, {"reaction": "N(g) → N(surface)", "mean_from_the_starting_surface": {"r²SCAN+rVV10": -2.65, "RPBE": -2.53, "rev-vdW-DF2": -3.03}, "methods_on_its_sign": "they agree"}, {"reaction": "NH₃(g) → N(surface) + 3/2 H₂(g)", "mean_from_the_starting_surface": {"r²SCAN+rVV10": 3.14, "RPBE": 3.33, "rev-vdW-DF2": 2.97}, "methods_on_its_sign": "they agree"}], "taking_off_an_atom": {"about": "The energy to take one atom of the surface into the gas, alone or with ligands from within 5 Å. PET-MAD-S ranked up to 12 unlike atoms that have enough within that reach, mostly with only their own and the nearest others, and DFT relaxed what the easiest of those left behind. That had no further search, so each value is an upper bound on its reaction's energy in this cell. A lone atom was taken from a modified site. Bonds and moves are net changes, since a like atom can drop into the hole. Only these products were tried.", "from_this_surface": [{"leaves_as": "Au(g)", "its_unpaired_electrons_in_r²SCAN+rVV10": 1, "energy_eV": {"r²SCAN+rVV10": 4.66, "RPBE": 3.05, "rev-vdW-DF2": 4.17}, "methods_on_the_sign": "they agree", "bonds_cut": {"Au–Au": 7, "Au–N": 1}, "net_bonds_gained_by_the_rest": {"Au–N": 1}, "atoms_tried": 2, "largest_move_of_the_rest_Å": 0.96, "doubts": ["Some of these results are doubtful; see the notes after them."], "notes_on_the_results": {"doubts": ["It's magnetic in r²SCAN+rVV10 (1.3 μB over all atoms) but hardly or not at all in RPBE, so that may be r²SCAN's known excess of magnetism."]}}], "from_the_starting_surface": [{"leaves_as": "Au(g)", "its_unpaired_electrons_in_r²SCAN+rVV10": 1, "energy_eV": {"r²SCAN+rVV10": 4.23, "RPBE": 2.85, "rev-vdW-DF2": 3.81}, "methods_on_the_sign": "they agree", "bonds_cut": {"Au–Au": 8}, "atoms_tried": 1, "largest_move_of_the_rest_Å": 0.12}]}, "the_modified_layer": {"about": "All in r²SCAN+rVV10, as means over each group. For the surface's own atoms, two numbers are the values before and after the modification. Bonds are judged by distance. A back bond joins two of the starting surface's atoms, other than H and terminal groups, and counts as broken once it's 25% longer or another atom has gone into it. ICOHP (more negative for a stronger covalent bond, and not a bond energy) and the bond order ICOBI come from our DFT code's own, still provisional projection, and compare only between bonds of the same elements. Bader's charges are left out where their basins are in doubt. Löwdin's depend on the projection, and show only trends.", "added_atoms": [{"atoms": "4 N, bonded to 3 Au", "height_over_those_Å": 0.35, "Bader_charge_e": -0.78, "Löwdin_charge_e": -0.95, "N–Au": {"length_Å": 1.998, "ICOHP_eV": -4.0, "ICOBI": 0.53}}], "lowest_and_highest_added_atom_over_the_starting_top_Å": [0.86, 0.87], "mean_distance_to_the_nearest_like_added_atom_Å": {"N": 3.94}, "the_surface's_atoms": [{"atoms": "4 Au, bonded to 1 N of the added atoms", "rise_Å": 0.04, "Bader_charge_e": [-0.05, 0.2], "change_of_Löwdin_charge_e": 0.32, "back_bonds_an_atom": {"before": 8.0, "kept": 7.0, "broken": 1.0}, "kept_back_bonds": {"to": "Au", "length_Å": [2.89, 2.914], "ICOHP_eV": [-0.69, -0.68], "ICOBI": [0.112, 0.104]}}, {"atoms": "4 Au, bonded to 2 N of the added atoms", "rise_Å": 0.76, "Bader_charge_e": [-0.04, 0.44], "change_of_Löwdin_charge_e": 0.55, "back_bonds_an_atom": {"before": 8.0, "kept": 6.0, "broken": 2.0}, "kept_back_bonds": {"to": "Au", "length_Å": [2.891, 3.118], "ICOHP_eV": [-0.71, -0.35], "ICOBI": [0.116, 0.057]}}], "broken_back_bonds_in_the_cell": 8, "the_cell's_net_and_summed_absolute_moments_μB": {"after": [0.0, 1.2]}}, "levels_eV": {"work_function_before_and_after": {"r²SCAN+rVV10": [5.12, 5.38], "RPBE": [4.85, 5.09], "rev-vdW-DF2": [5.31, 5.53]}, "its_change": {"r²SCAN+rVV10": 0.26, "RPBE": 0.24, "rev-vdW-DF2": 0.22}}, "other_structures": {"others_that_r²SCAN+rVV10_relaxed_to_within_0.01_to_0.2_eV_a_cell": 1}, "structure": {"about": "Relaxed in r²SCAN+rVV10, in Cartesian Å, and without its 48 deepest atoms.", "cell": [[11.597, 0.0, 0.0], [0.0, 11.597, 0.0], [0.0, 0.0, 28.0]], "added": ["N 9.03 1.81 11.05", "N 2.57 3.99 11.05", "N 10.51 5.47 11.05", "N 1.09 0.33 11.05"], "others": ["Au 9.60 3.71 10.94", "Au 2.00 2.09 10.94", "Au 0.81 4.89 10.93", "Au 10.78 0.91 10.93", "Au 10.07 7.26 10.22", "Au 4.36 4.43 10.22", "Au 7.24 1.37 10.22", "Au 1.53 10.14 10.22", "Au 4.35 7.32 10.13", "Au 7.18 7.25 10.13", "Au 7.25 10.08 10.13", "Au 4.42 10.15 10.13", "Au 7.10 4.42 10.12", "Au 4.50 1.38 10.12", "Au 1.52 7.40 10.12", "Au 10.08 10.00 10.12", "Au 0.00 2.90 8.38", "Au 0.02 5.71 8.19", "Au 8.78 2.92 8.19", "Au 11.57 0.08 8.19", "Au 2.82 2.87 8.19", "Au 8.73 5.75 8.14", "Au 2.85 5.76 8.14", "Au 8.74 0.04 8.14", "Au 2.86 0.04 8.14", "Au 0.00 8.70 8.12", "Au 5.80 2.90 8.12", "Au 5.75 5.79 8.11", "Au 5.84 0.01 8.11", "Au 8.70 8.65 8.11", "Au 2.89 8.74 8.11", "Au 5.80 8.70 8.06"]}, "notes_on_the_results": {"doubts": ["It's magnetic in r²SCAN+rVV10 (1.2 μB over all atoms) but hardly or not at all in RPBE, so that may be r²SCAN's known excess of magnetism."]}, "run_times": ["r²SCAN+rVV10 relaxation of the starting surface in our DFT code, with other functionals' single points (80 atoms): 1,830 s on 16 vCPUs (AMD EPYC).", "r²SCAN+rVV10 relaxations of a gas in our DFT code, with other functionals' single points, 5 runs (1 to 4 atoms): 29 to 352 s each on 8 vCPUs (AMD EPYC, Intel Xeon).", "relaxations with the treatment undone, on the learned potential PET-MAD-S (1.6): 30 s on 32 vCPUs (AMD EPYC 9755).", "r²SCAN+rVV10 relaxations of the surfaces that products leave behind, in our DFT code, with other functionals' single points, 2 runs (79 to 83 atoms): 999 to 2,060 s each on 32 vCPUs (AMD EPYC).", "basin hopping on the learned potentials PET-MAD-XS and PET-MAD-S (1.6), 2 runs (84 atoms): 1,034 to 1,134 s each on 16 vCPUs (AMD EPYC, Intel Xeon).", "random changes to structures, with no calculation: 6 s on 4 vCPUs (AMD EPYC).", "relaxations with a learned potential, and not DFT, 2 runs (84 atoms): 1 to 9 s each on one shared H100.", "r²SCAN+rVV10 relaxations of a coverage's candidates in our DFT code, with other functionals' single points (84 atoms): 5,596 s on 32 vCPUs (AMD EPYC)."]}